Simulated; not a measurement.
{"formula": "Sr3Be2O5", "space_group": "P2_1/c", "property": "quasiparticle band gap", "method": {"name": "G₀W₀ from r²SCAN, without phonons or spin–orbit coupling, but for the values that name the coupling", "program": "dft", "known_error": "In our tests on 25 oxides such as SnO₂, CaO and LaAlO₃, G₀W₀ from r²SCAN missed 12 measured band gaps by 0.4 eV on average, either way, and lay 0.3 above 13 edges of absorption."}, "notes": ["For the gap with spin–orbit coupling, each band edge is moved as the coupling moves it in r²SCAN.", "Excitons absorb light below this gap: by some tens of meV in a covalent semiconductor, by up to several tenths of an eV in an oxide, and by 1 to 4 eV where molecular ions or separate groups, such as NO₂⁻ or VO₄³⁻, hold them.", "The DFT code gives the quasiparticle levels, and our own scripts extrapolate them in plane waves and k-points and interpolate them onto a denser mesh of k-points.", "Coordinates of k are in the reciprocal axes of the conventional cell."], "structure": {"cell": {"a": 3.715, "b": 9.599, "c": 7.902, "beta": 99.15}, "sites": [["Sr", "2a", 0, 0, 0], ["Sr", "4e", 0.4299, 0.1811, 0.6572], ["Be", "4e", 0.131, 0.6066, 0.1447], ["O", "2c", 0, 0, 0.5], ["O", "4e", 0.0087, 0.7396, 0.6217], ["O", "4e", 0.422, 0.5599, 0.2961]], "relaxed_in": "r²SCAN", "starting_structure": "a calculated one from the Open Quantum Materials Database"}, "values": {"band_gap_eV": 6.45, "gap_type": "indirect, but nearly direct", "valence_top_at": "zone-boundary point k = (0.5, 0, 0)", "conduction_bottom_at": "Γ", "least_direct_gap_eV": 6.54, "least_direct_gap_at": "Γ", "numerical_error_eV": 0.1, "quasiparticle_weight_at_valence_top": 0.78, "quasiparticle_weight_at_conduction_bottom": 0.86, "gap_between_the_same_states_in_r²SCAN_eV": 4.54, "gap_between_the_same_states_with_bare_exchange_eV": 13.6, "band_gap_with_spin_orbit_eV": 6.45, "least_direct_gap_with_spin_orbit_eV": 6.53}, "ground_state": {"method": "r²SCAN", "program": "dft", "energy_above_hull_meV_per_atom": 3, "band_gap_eV": 4.54, "magnetic_order": "none"}, "notes_on_the_results": {"notes": ["On 24 k-points, with the screening and the empty bands cut off at 100 eV, G₀W₀'s gap is an unconverged 5.86 eV. Extrapolating the mesh, from 8 and 24 points, changes that by 0.00 eV. Extrapolating the basis, by runs with harder PAW files and cutoffs of up to 260 eV on a coarser mesh, and by a remainder that is fitted to higher cutoffs in small cells, changes it by +0.60 eV. The numerical error is about ±0.10 eV, mostly from the basis.", "Spin–orbit coupling changes r²SCAN's gap by under 0.02 eV."]}, "run_times": {"this_property": ["G₀W₀@r²SCAN quasiparticle energies with their ground state, 3 runs (20 atoms): from 25 s (4 k-points, 696 bands, 100 eV screening cutoff) to 57 s (8 k-points, 696 bands, 100 eV screening cutoff) on 4 vCPUs (Intel Xeon), summing to 2.1 min.", "G₀W₀@r²SCAN quasiparticle energies with their ground state, 2 runs (20 atoms): 24 s (24 k-points, 696 bands, 100 eV screening cutoff) and 31 s (4 k-points, 1,407 bands, 165 eV screening cutoff) on 16 vCPUs.", "G₀W₀@r²SCAN quasiparticle energies with their ground state (20 atoms, 4 k-points, 2,716 bands, 260 eV screening cutoff): 1.9 min on 60 vCPUs (Intel Xeon).", "r²SCAN single point with band energies (20 atoms, 36 k-points, bands at 11 k-points): 13 s on 4 vCPUs (Intel Xeon).", "r²SCAN+SOC single point with band energies (20 atoms, 36 k-points, with a search for the band edges over many further k-points): 18 s on 16 vCPUs (Intel Xeon).", "Together these used 2.4 vCPU-hours."]}}